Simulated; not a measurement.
{"formula": "Si3C", "space_group": "P-4m2", "property": "surface energy and work function", "of": {"face": "(1 0 1)", "terminations": ["SiC, with Si at 0.57 Å beneath it as cut", "Si, with Si at 0.27 Å and SiC at 0.84 Å beneath it as cut"]}, "method": {"name": "r²SCAN on a slab", "program": "dft", "known_error": "In our r²SCAN tests, work functions were 0.2 eV too low on average and up to 0.7 (37 faces of 16 crystals), and five elements' mean surface energies within 21% of measurement; compounds' are untested."}, "notes": ["The surface stress is rough: in our test on one face of a metal, it went from 0.8 to 1.9 N/m with the mesh and the thickness.", "The cut breaks 4.8 Si–C (1.99 Å) and 4.8 Si–Si (2.27 Å) bonds per nm², for the two new faces together.", "The slab's two sides differ, so its energy and stress are their means, and any pair of numbers is in the order of the terminations.", "The slab is bare and stoichiometric. A learned potential (PET-OMat) chose its cut and starting positions, from which r²SCAN relaxed it, with its middle held. A reconstruction may have been missed, and no other thickness was tried."], "caution": "Some of these results are doubtful; see the notes after them.", "structure": {"cell": {"a": 3.429, "c": 5}, "sites": [["Si", "1a", 0, 0, 0], ["Si", "2g", 0, 0.5, 0.297], ["C", "1c", 0.5, 0.5, 0.5]], "relaxed_in": "r²SCAN", "starting_structure": "an ordered model of a disordered alloy, made by putting other elements into a structure from the Materials Project or the Crystallography Open Database and relaxing it with the learned potential PET-OMat", "slab": {"atoms": 20, "thickness_A": 14.1, "surface_cell": {"a": 3.43, "b": 6.06, "gamma": 90.0}}}, "values": {"mean_surface_energy_J_per_m2": 0.76, "work_function_eV": [4.03, 4.61], "mean_tensile_surface_stress_averaged_over_directions_N_per_m": 1.1, "outer_atoms_move_out_from_slab_middle_A": [{"Si": -0.6, "C": -0.1}, {"Si": 0.05}]}, "ground_state": {"method": "r²SCAN", "program": "dft", "energy_above_hull_meV_per_atom": 412, "magnetic_order": "none"}, "notes_on_the_results": {"notes": ["Relaxing forms new Si–Si bonds of 2.36 Å in place of severed ones.", "It moves Si atoms by up to 1.1 Å, so the values are of a face that has rearranged, and may no longer end as it was cut."]}, "run_times": {"this_property": ["The learned potential PET-OMat, first guess at the structure, which DFT may not use (4 atoms): 13 s on 4 vCPUs (AMD EPYC).", "The learned potential PET-OMat, screening and relaxations of candidate slabs, 3 runs (at most 112 atoms): from 36 s (1 face) to 3.4 min (12 faces) on 16 vCPUs, summing to 4.7 min.", "r²SCAN relaxation in a fixed cell, 4 runs (cell with vacuum): from 18 s (20 atoms, 88 k-points, 5 steps) to 33 s (40 atoms, 44 k-points, 6 steps) on 16 vCPUs (AMD EPYC), summing to 99 s.", "r²SCAN single point, 5 runs: from 7 s (8 atoms, 1,664 k-points) to 59 s (40 atoms, 96 k-points, cell with vacuum) on 16 vCPUs (AMD EPYC), summing to 2.2 min.", "r²SCAN single point, 3 runs: from 19 s (4 atoms, 3,344 k-points) to 25 s (4 atoms, 3,312 k-points) on 4 vCPUs (AMD EPYC), summing to 68 s.", "Together these used 2.4 vCPU-hours.", "These runs were for 4 cuts of its faces together."]}}